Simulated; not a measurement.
{"formula": "Ni7Sn", "space_group": "Fm-3m", "property": "electric field gradients and quadrupole couplings", "method": {"name": "r²SCAN", "program": "our DFT code", "known_error": "In our tests on 74 crystals, none a known magnet or with a U, 83 quadrupole couplings lay typically 10% from the measured ones, but small ones can be far off, and in four salts with nearly degenerate d orbitals Fe's Mössbauer splittings were mostly 1.6 to 3 times too large."}, "notes": ["The gradients are for atoms at rest. Vzz is the tensor's principal value of largest size. A coupling is the size of eQVzz/h, for the isotope's tabulated quadrupole moment Q (Stone, IAEA, INDC(NDS)-0833, 2021). A site's number counts its element's sites in the structure's order.", "Spin–orbit coupling is left out, which can move the gradients at and beside Sn. In our tests it moved some heavy elements' by next to nothing, and Bi's in Bi₂Se₃ by over half.", "The gradients are those of the magnetic state, whose order, uneven filling of the orbitals or slight distortion can give a site a gradient or an asymmetry that the structure's symmetry forbids. Where it makes a site's atoms differ, the largest is given. An NQR line leaves out the hyperfine field of that order, which would split it.", "The remaining notes are on the crystal's structure and ground state.", "r²SCAN can give a metal moments that are too large, or that the real one lacks, and can choose the wrong order."], "caution": "Some of these results are doubtful; see the notes after them.", "values": {"sites": {"Ni1": {"Vzz_1e21_V_per_m2": 0.0}, "Ni2": {"Vzz_1e21_V_per_m2": 1.95, "asymmetry": 0.09, "Vzz_axis": "along ⟨110⟩ (towards a neighbouring Sn)", "isotope": "61Ni", "quadrupole_coupling_size_MHz": 7.62, "highest_NQR_line_MHz": 3.82}, "Sn": {"Vzz_1e21_V_per_m2": 0.0}}}, "structure": {"cell": {"a": 7.195}, "sites": [["Ni", "4a", 0, 0, 0], ["Ni", "24d", 0, 0.25, 0.25], ["Sn", "4b", 0.5, 0.5, 0.5]], "relaxed_in": "r²SCAN", "starting_structure": "a calculated one from the Alexandria database"}, "ground_state": {"method": "r²SCAN", "program": "our DFT code", "energy_above_hull_meV_per_atom": 73, "magnetic_order": "ferromagnetic"}, "notes_on_the_results": {"notes": ["By Löwdin's projections, Ni2's d orbitals hold 8.86 electrons, and dxy + dx²−y² − (dxz + dyz)/2 − dz² is +0.01, with z along the axis of Vzz. These counts move charge from anions to cations, so they compare only between sites with like neighbours, and to about 0.03 electron. A positive imbalance makes Vzz more positive, but uneven p orbitals, which aren't counted, often outweigh it.", "The gradient at Ni2 is less sure than the known error says. In our repeats of gradients over 0.3 × 10²¹ V/m² that passed our other checks, our DFT code's and VASP's sizes differed by over a quarter at 17 of 48 sites of Ni and 12 of 44 of Ir, against 4% of all others."]}, "run_times": {"this_property": ["Our DFT code, r²SCAN single point with electric field gradients, 2 runs (8 atoms, spin-polarised): 67 s (2,000 k-points) and 2.6 min (16×16×16 k-mesh) on 16 vCPUs (AMD EPYC).", "Our DFT code, r²SCAN single point with electric field gradients, with its SCF unconverged, 2 runs (8 atoms, 2,000 k-points, spin-polarised): 3.6 to 6.6 min each on 4 vCPUs (AMD EPYC).", "Our DFT code, r²SCAN single point (8 atoms, 1,024 k-points, spin-polarised): 3.0 min on 4 vCPUs (AMD EPYC).", "Together these used 1.9 vCPU-hours."]}}